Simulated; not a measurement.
{"formula": "Sr3CuAg3", "space_group": "C2/m", "property": "orbital make-up of the electronic states", "method": {"name": "r²SCAN, with Löwdin's projections of the states", "program": "our DFT code", "known_error": "In our tests on 61 crystals, our DFT code and VASP agreed within 0.05 eV on a centre and 1 point on a share nine times in ten, but another choice of orbitals often changes a share by 10 to 60% of itself, and typically moves a centre by 0.1 eV, or by 0.3 for an early metal's d and 0.7 for a metal's p."}, "notes": ["Our DFT code projects the states on free atoms' orbitals, made orthogonal by Löwdin's method, and our own script averages over energy, so counts and shares are approximate.", "A shell's centre is the mean energy of the middle 80% of its filled states, over all its element's atoms, and its marks are the means around their 10% and 90% points. Its count includes its share of the bonds, so a formally empty shell has one too.", "Energies are from the Fermi level, and states are counted down to −12 eV. A shell may have gaps between its marks, so its centre is a mean and needn't be a level. Weight in a distant band can pull a mark far out, and the centre too.", "Densities of states are of both spins, and are converged to about 5%, except beside narrow peaks and in dips. Those at the Fermi level are averaged over about 0.1 eV, so beside a steep edge they take in its tail.", "The empty d shell of Sr is projected on for the shares, and not for the counts.", "The d shell of Sr is wide enough to take in part of the neighbours' states, so its weight at the Fermi level can be too high."], "caution": "Some of these results are doubtful; see the notes after them.", "structure": {"cell": {"a": 11.656, "b": 4.463, "c": 16.331, "beta": 109.88}, "sites": [["Sr", "4i", 0.0318, 0, 0.2667], ["Sr", "4i", 0.1767, 0, 0.5789], ["Sr", "4i", 0.3262, 0, 0.9024], ["Cu", "4i", 0.3909, 0, 0.1229], ["Ag", "4i", 0.0632, 0, 0.9416], ["Ag", "4i", 0.3228, 0, 0.2618], ["Ag", "4i", 0.4681, 0, 0.5782]], "relaxed_in": "r²SCAN", "starting_structure": "a calculated one from the Alexandria database"}, "values": {"filled_shells": {"Cu 3d": {"electrons_per_atom": 9.9, "centre_eV": -2.64, "lower_mark_eV": -3.3, "upper_mark_eV": -2.3}, "Ag 4d": {"electrons_per_atom": 9.9, "centre_eV": -5.07, "lower_mark_eV": -5.6, "upper_mark_eV": -4.5}}, "states_at_the_fermi_level_per_eV_per_atom": 0.54, "mean_states_per_eV_per_atom_in_ranges_from_the_fermi_level": {"−1.5 to 0 eV": 0.35, "−0.3 to 0 eV": 0.45, "0 to 0.3 eV": 0.5, "0 to 1.5 eV": 0.72}, "shares_at_the_fermi_level_percent": {"Sr 4d": 54, "Ag 4d": 2, "Cu 3d": 2, "the rest": 42}, "states_at_the_fermi_level_per_eV_per_atom_of_its_element": {"Sr 4d": 0.69, "Cu 3d": 0.061, "Ag 4d": 0.031}}, "ground_state": {"method": "r²SCAN", "program": "our DFT code", "energy_above_hull_meV_per_atom": 31, "magnetic_order": "none"}, "notes_on_the_results": {"notes": ["Within 1.5 eV of the Fermi level the density of states, per eV and atom and averaged over about 0.1 eV, is highest (0.88) at +1.40 eV. Within 1.5 eV of the Fermi level it is lowest (0.27) at −1.30 eV.", "The rest of the states lies in shells that aren't named, such as most elements' outer s, or in no orbital, as between the atoms. At the Fermi level it is so large that the named shells are a poor description. Most metals' empty p shells aren't projected on, so their neighbours' counts and shares take in part of that weight."]}, "run_times": {"this_property": ["Our DFT code, r²SCAN single point with density of states, 2 runs (14 atoms, 9×9×9 k-mesh, 16×16×16 k-mesh for the density of states): 5.3 to 6.6 min each on 16 vCPUs (AMD EPYC).", "Of these, the runs added for the analysis of the shells (methods run: r²SCAN) used 86 vCPU-minutes.", "Of these, the runs added for the analysis of the Fermi level (methods run: r²SCAN) used 1.8 vCPU-hours.", "A calculation may also rest on runs that weren't added for it."]}}